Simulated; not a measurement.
{"formula": "La2Ru12Si7", "space_group": "P-6", "property": "orbital make-up of the electronic states", "method": {"name": "r²SCAN, with Löwdin's projections of the states", "program": "our DFT code", "known_error": "In our tests on 61 crystals, our DFT code and VASP agreed within 0.05 eV on a centre and 1 point on a share nine times in ten, but another choice of orbitals often changes a share by 10 to 60% of itself, and typically moves a centre by 0.1 eV, or by 0.3 for an early metal's d and 0.7 for a metal's p."}, "notes": ["Our DFT code projects the states on free atoms' orbitals, made orthogonal by Löwdin's method, and our own script averages over energy, so counts and shares are approximate.", "A shell's centre is the mean energy of the middle 80% of its filled states, over all its element's atoms, and its marks are the means around their 10% and 90% points. Its count includes its share of the bonds, so a formally empty shell has one too.", "Energies are from the Fermi level, and states are counted down to −12 eV, or −17 for La 5d and Si 3p. A shell may have gaps between its marks, so its centre is a mean and needn't be a level. Weight in a distant band can pull a mark far out, and the centre too.", "Densities of states are of both spins, and are converged to about 5%, except beside narrow peaks and in dips. Those at the Fermi level are averaged over about 0.1 eV, so beside a steep edge they take in its tail.", "The rest of the states lies in shells that aren't named, such as most elements' outer s, or in no orbital, as between the atoms. Most metals' empty p shells aren't projected on, so their neighbours' counts and shares take in part of that weight.", "The d shell of La is wide enough to take in part of the neighbours' states, so its weight in the filled states and at the Fermi level can be too high.", "The f shell of La is empty in the free atom, so its count is mixed in from other states, and its weight in the filled states and at the Fermi level depends much on the projection."], "values": {"filled_shells": {"La 5d": {"electrons_per_atom": 2.2, "centre_eV": -2.6, "lower_mark_eV": -7.2, "upper_mark_eV": -0.4}, "La 4f": {"electrons_per_atom": 0.2, "centre_eV": -1.72, "lower_mark_eV": -4.7, "upper_mark_eV": -0.2}, "Ru 4d": {"electrons_per_atom": 7.4, "centre_eV": -2.46, "lower_mark_eV": -5.2, "upper_mark_eV": -0.5}, "Si 3p": {"electrons_per_atom": 2.6, "centre_eV": -3.83, "lower_mark_eV": -5.8, "upper_mark_eV": -1.3}}, "states_at_the_fermi_level_per_eV_per_atom": 0.86, "mean_states_per_eV_per_atom_in_ranges_from_the_fermi_level": {"−1.5 to 0 eV": 1.13, "−0.3 to 0 eV": 0.96, "0 to 0.3 eV": 0.76, "0 to 1.5 eV": 0.49}, "shares_at_the_fermi_level_percent": {"Ru 4d": 79, "Si 3p": 7, "La 5d": 5, "La 4f": 1, "the rest": 7}, "states_at_the_fermi_level_per_eV_per_atom_of_its_element": {"La 5d": 0.49, "La 4f": 0.1, "Ru 4d": 1.2, "Si 3p": 0.18}}, "structure": {"cell": {"a": 9.621, "c": 3.971}, "sites": [["La", "1a", 0, 0, 0], ["La", "1d", "1/3", "2/3", 0.5], ["Ru", "3j", 0.098, 0.3953, 0], ["Ru", "3j", 0.3941, 0.2052, 0], ["Ru", "3k", 0.0479, 0.7649, 0.5], ["Ru", "3k", 0.5614, 0.1277, 0.5], ["Si", "1e", "2/3", "1/3", 0], ["Si", "3j", 0.0632, 0.6271, 0], ["Si", "3k", 0.2778, 0.0398, 0.5]], "relaxed_in": "r²SCAN", "starting_structure": "a calculated one from the Alexandria database"}, "ground_state": {"method": "r²SCAN", "program": "our DFT code", "energy_above_hull_meV_per_atom": 63, "magnetic_order": "none"}, "notes_on_the_results": {"notes": ["Within 1.5 eV of the Fermi level the density of states, per eV and atom and averaged over about 0.1 eV, is highest (1.50) at −1.05 eV. Within 1.5 eV of the Fermi level it is lowest (0.30) at +0.55 eV."]}, "run_times": {"this_property": ["Our DFT code, r²SCAN single point with density of states (21 atoms, 225 k-points, 1,088-point k-mesh for the density of states): 48 s on 16 vCPUs (AMD EPYC)."]}}